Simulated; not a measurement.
{"formula": "HgZnS2", "space_group": "Pmn2_1", "property": "point defect", "of": {"defect": "Zn on Hg's site"}, "method": {"name": "HSE06 supercell at one k-point, with the atoms held where r²SCAN left them after a search in PBEsol, and corrected for its size", "program": "VASP 6.6.1, with our DFT code for the band gap and the permittivities, and pydefect 0.10.1 for the correction"}, "notes": ["Charges from +2 to −2 were calculated, in a supercell of 48 atoms whose images lie 9.6 Å apart. There, at one mean-value k-point, away from Γ, VASP relaxed 17 defect structures with PBEsol, and then, with r²SCAN, the best at each charge that the defect held. A relaxation stops, often at its first step in the second functional, once it is predicted to gain under 4 meV more in the first or 8 meV in the second, and that gain is counted. One that runs out of steps may have up to 50 meV left. The size correction (after Kumagai and Oba) uses a static permittivity of 12.1 to 14.9 by axis.", "VASP then ran HSE06 on one of the defect's structures and on the perfect cell, with the atoms held. Those are the states that were stable in r²SCAN or might become so, and the hybrid hasn't tested any other charge. The valence-band top is the perfect cell's highest level, moved by r²SCAN's step from its k-point to the true top, and the gap of 1.5 eV is HSE06's by our DFT code. These values leave out spin–orbit coupling, which hardly changes the ground state's gap.", "An electron that might trap itself beside it wasn't sought. Only the nearest neighbours are listed, so longer bonds may be left out."], "caution": "The crystal's structure or ground state is in some doubt; see the notes after the results.", "values": {"host_band_gap_eV": 1.49, "stable_charges": [0], "transition_levels": []}, "structure": {"cell": {"a": 3.957, "b": 7.012, "c": 6.495}, "sites": [["Hg", "2a", 0, 0.1002, 0], ["Zn", "2a", 0, 0.4212, 0.4962], ["S", "2a", 0, 0.1066, 0.6062], ["S", "2a", 0, 0.4409, 0.1331]], "relaxed_in": "r²SCAN", "starting_structure": "a calculated one from the Alexandria database"}, "ground_state": {"method": "r²SCAN", "program": "our DFT code", "energy_above_hull_meV_per_atom": 39, "magnetic_order": "none"}, "notes_on_the_results": {"notes": ["The defect is neutral at every Fermi level, with no level found in the gap. No positive state was found to be stable in the gap. No negative state was found to be stable in the gap.", "Counting from the valence-band top, the study from r²SCAN's energies, in the same gap, has no level in the gap.", "At a charge of 0, it has 4 S at 2.35 to 2.40 Å, where Hg had 4 S at 2.55 Å.", "The remaining notes are on the crystal's structure and ground state.", "Another structure of this formula, one built by analogy in space group P-4m2, lies 5 meV per atom below the crystal.", "Without spin–orbit coupling, a narrow gap in r²SCAN of a compound of Sb, Te, Hg or Tl can be too wide as well as too narrow."], "on_the_method": {"known_error": "This sort of defect wasn't checked systematically, but donors' levels deeper than 0.1 eV were 0.3 eV from measured ones on average, and anion vacancies' 0.5 eV."}}, "run_times": {"this_property": ["Our DFT code, r²SCAN single point (8 atoms, 54 k-points): 9 s on 4 vCPUs (Intel Xeon).", "Our DFT code, HSE06 single point (8 atoms, 108 k-points): 96 s on 16 vCPUs (Intel Xeon).", "Our DFT code, r²SCAN single point with band energies (8 atoms, 108 k-points, bands at 4 k-points): 12 s on 4 vCPUs (Intel Xeon).", "Our DFT code, r²SCAN DFPT Γ-point phonons, permittivity and Born charges with their ground state (8 atoms, 128 k-points, further k-points of its own for the field's response): 47 s on 16 vCPUs (Intel Xeon).", "pydefect, finite-size charge corrections, 14 runs: 2 to 3 s each on 4 vCPUs (Intel Xeon), summing to 31 s.", "Its runs, timed or not, include those on the perfect crystal, and the semilocal search for the defect's structures."]}}